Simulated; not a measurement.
{"property": "binding of a point defect to a dislocation", "host": "Si", "host_structure": "diamond-cubic", "dislocation": "perfect screw dislocation", "burgers_vector": "1/2⟨110⟩, 3.85 Å long", "line": "⟨110⟩", "form": "glide set, reconstructed with a double period, which in r²SCAN lies 0.08 eV/Å above the lowest form found", "defect": "interstitial Cl", "series": ["Interstitials at the perfect screw dislocation (glide set) in Si, by defect", "Interstitial Cl at the dislocations of Si, by dislocation", "Interstitial Cl at the perfect screw dislocation (glide set) in diamond-cubic elements, by host"], "definition": "The defect's energy in the perfect crystal less that at its best place found at the core, each over the same cell without it, so that a positive value means attraction. The defect is defined by the atoms added and removed, and may take any shape. The main value has the Fermi level at the middle of each method's own gap, and on each side the charge that HSE06 makes stable there, among those found. The cores' own bands keep their filling.", "cell": "A periodic cell of 576 atoms, 15.4 Å long along the line, has two straight dislocations of opposite sign. Each lies 19 Å from the nearest other, and the cell was strained to cancel its mean stress, except along the line. They were begun undissociated, and the cell is too small for widely split partials. One dislocation takes the defect.", "method": "Plane-wave PAW DFT in our DFT code, at 0 K, with no vibrations or spin–orbit coupling. Every run has a cutoff of 330 eV (the middle of its fade, and below the program's default for many elements) and Gaussian smearing of 0.01 eV. r²SCAN relaxed the structures, at its own lattice. The values in HSE06 and a dielectric-dependent r²SCAN hybrid (8.5% exact exchange, which is 1/ε∞ in r²SCAN) are single points on those. Each supercell's energy follows our DFT code's search for lower electronic states, magnetic ones included. The reference is a perfect supercell of 576 atoms with the same length along the line. Forces are under 0.02 eV/Å, at the k-point (¼, ¼, ¼). Charged cells have Kumagai and Oba's correction, with r²SCAN's static permittivity (a mean of 11.7), and the two cells are aligned by the potential at the atoms farthest from the cores. A charge counts only where our own test finds its carriers bound to the defect, and not spread through the cell or along a core. A carrier that only a hybrid's own relaxation would trap is missed.", "search": "At the core the learned potential PET-MAD made 96 relaxations, from unlike hollows and other places and from random leaps. At each charge of the main search another learned potential relaxed 76 starts. DFT relaxed 4 structures: the lowest of those, and at other charges its own lowest. The perfect crystal was searched likewise, with 7 in DFT.", "known_errors": "This kind of calculation missed its small check against measurements. In Si, r²SCAN binds neutral O 44% and neutral B 90% more strongly than measured, and neutral Au 53% more weakly, though measurements average over sites. A weaker check of sites, mostly against images of nitride alloys, passed with 9 of 10: in eight cases in GaN, AlN and diamond (four from one experiment) r²SCAN puts the solute on the observed side of the core, as its size alone would, and in GaN it picks the dislocation that gathers more Al, but not the one that gathers more Mg. Binding energies in other hosts, and the charge levels, are unchecked. In 15 repeats, a cell with 1.8 times the atoms changed r²SCAN's binding by 0.025 eV (3%) on average, and by up to 0.08 eV (20%) for a charged dopant in GaAs. In 5, a longer line changed it by 0.016 eV (1%) on average. In 29 random cases, two searches from different seeds, one twice as wide and neither with exchanges of atoms, gave main values within 0.05 eV in 25. For a vacancy and an interstitial in SiC they differed by 0.6 and 0.7 eV (19 and 66%). In 6 cases the energy at some charge differed by over 0.1 eV, so the other charges and the levels are less sure. On 67 bindings in 14 semiconductors, r²SCAN in VASP differed by 0.024 eV (2%) on average, and at most by 0.18 eV (43%), for Cu in InP. That leaves out five in which VASP ended in another spin state, and those in which it gave no value. In 58 tests of r²SCAN, PBEsol and RPBE on small cells, these settings gave forces within 0.5% of those at 600 eV with the default cores.", "charge": {"at_the_core": 1, "in_the_perfect_crystal": 1}, "binding_energy_eV": {"r²SCAN": 2.78, "HSE06": 2.73, "dielectric-dependent r²SCAN hybrid": 2.83}, "agreement": "All find attraction. They span 0.10 eV, or 4% of their mean size.", "by_charge": {"+1": {"r²SCAN at the core": "2 Si at 2.26 Å, 0.0 μB", "r²SCAN in the perfect crystal": "2 Si at 2.14 Å, 0.0 μB", "binding_eV": {"r²SCAN": 2.78, "HSE06": 2.73}}, "0": {"r²SCAN at the core": "leaves electrons in a band", "r²SCAN in the perfect crystal": "2 Si at 2.16–2.17 Å, 1.0 μB"}, "−1": {"r²SCAN at the core": "leaves electrons in a band", "r²SCAN in the perfect crystal": "leaves electrons in a band"}}, "charge_levels": {"about": "Transitions between the charges that count, in eV above the perfect crystal's valence edge, so with no shallow, hydrogen-like ones. HSE06 has only the charges that r²SCAN makes stable in or near its gap, at the core or in the crystal. The core's are given only within the window in which the clean core stays neutral, as judged by the clean array's bands and by opening a bond to trap two carriers.", "r²SCAN": {"crystal's_gap": 0.77, "in_the_perfect_crystal": {"+1/0": 0.74}, "window": [0.21, 0.57], "at_the_core": "none found", "binding_eV_with_the_Fermi_level_at_the_window's_ends": [2.78, 2.78]}, "HSE06": {"crystal's_gap": 1.15, "in_the_perfect_crystal": {"+1/0": 1.1}, "window": [0.22, 0.95], "at_the_core": "none found", "binding_eV_with_the_Fermi_level_at_the_window's_ends": [2.73, 2.73]}}, "structures_in_r²SCAN": {"about": "Of the main states. Atoms are given in Å from the guest, with z along the line, and at the core y normal to {111}. The crystal's nearest neighbours are 2.36 Å apart. An interstitial's clean site is the six nearest atoms of the clean cell. A Löwdin charge depends on its basis, and suits only a comparison of the two places.", "clean_core": {"period_ang": 7.7, "in_7.70_ang_of_line": {"rings_of_3_4_5_or_7_atoms": {"5": 4, "7": 8}, "atoms_without_their_four_usual_neighbours": {}}, "shortest_and_longest_bonds_ang": {"Si–Si": [2.29, 2.52]}, "least_and_greatest_bond_angle_deg": [92, 126]}, "at_the_core": {"ang_from_the_core's_middle": 0.0, "clean_site's_Voronoi_volume_percent_over_the_crystal's": 4.7, "electron's_potential_energy_at_the_clean_site_over_the_far_atoms'_eV": -0.14, "nearest_atoms": "2 Si at 2.26 Å", "host_atoms_that_moved_over_0.3_bonds": 2, "Lowdin_charge_e": -0.06, "moment_added_to_the_cell_muB": 0.0, "charge_correction_eV": 0.06, "atoms": ["Cl 0.00 0.00 0.00", "Si 0.86 -0.66 1.98", "Si 0.92 -0.57 -1.99", "Si -0.84 0.59 2.91", "Si -0.83 0.60 -2.92", "Si -2.78 -0.34 -1.75", "Si -0.64 2.75 1.74", "Si 2.98 0.39 -1.60", "Si 0.68 -2.93 1.59", "Si -2.88 -0.37 2.33", "Si 2.93 0.37 2.28", "Si 0.68 -2.87 -2.29", "Si -0.65 2.86 -2.34", "Si -3.83 0.44 0.24", "Si -1.73 3.48 -0.25", "Si -2.70 -2.66 -1.06", "Si 1.56 3.48 1.06", "Si -1.58 -3.49 1.01", "Si 2.72 2.70 -1.01", "Si 4.03 -0.46 0.30", "Si 1.83 -3.63 -0.31"]}, "in_the_perfect_crystal": {"nearest_atoms": "2 Si at 2.14 Å", "host_atoms_that_moved_over_0.3_bonds": 2, "Lowdin_charge_e": 0.0, "moment_added_to_the_cell_muB": 0.0, "charge_correction_eV": 0.06, "atoms": ["Cl 0.00 0.00 0.00", "Si -0.01 1.98 0.81", "Si 0.01 -1.98 0.81", "Si 1.18 -2.27 -1.24", "Si -1.18 2.27 -1.24", "Si 2.31 2.16 0.81", "Si -2.31 -2.16 0.81", "Si 0.00 -1.20 -3.04", "Si 0.00 1.20 -3.04", "Si -3.28 -1.18 -1.13", "Si 3.28 1.18 -1.13", "Si -1.17 2.07 2.81", "Si 1.17 -2.07 2.81", "Si 3.30 -1.21 -1.12", "Si -3.30 1.21 -1.12"]}}, "run_times": ["r²SCAN relaxation of the host alone in the dipole's cell, with a search for lower electronic states, in our DFT code (576 atoms): 301 s on 32 vCPUs (AMD EPYC).", "a search of a defect's sites and shapes, with the learned potential PET-MAD, 2 runs (576 atoms): 348 to 469 s each on 16 vCPUs (AMD EPYC).", "r²SCAN relaxation of the defect in the dipole's cell, with a search for lower electronic states, in our DFT code, 4 runs (577 atoms): 26 to 60 s each on one H100.", "relaxations with a learned potential, and not DFT, 10 runs (577 atoms): 8 to 24 s each on one shared H100.", "r²SCAN relaxation of the host after the guest has left, in the dipole's cell, with a search for lower electronic states, in our DFT code (576 atoms): 28 s on one H100.", "HSE06 single point of the defect in the dipole's cell, with a search for lower electronic states, in our DFT code (577 atoms): 47 s on one H100.", "HSE06 single point of the host alone in the dipole's cell, with a search for lower electronic states, in our DFT code (576 atoms): 44 s on one H200.", "r²SCAN relaxation of carriers that the clean core traps, in the dipole's cell, with a search for lower electronic states, in our DFT code, 2 runs (576 atoms): 362 to 719 s each on 32 vCPUs (AMD EPYC).", "dielectric-dependent r²SCAN hybrid single point of the defect in the dipole's cell, with a search for lower electronic states, in our DFT code (577 atoms): 61 s on one H100.", "dielectric-dependent r²SCAN hybrid single point of the host alone in the dipole's cell, with a search for lower electronic states, in our DFT code (576 atoms): 59 s on one H200.", "r²SCAN relaxation of the host alone in the perfect supercell, with a search for lower electronic states, in our DFT code (576 atoms): 321 s on 32 vCPUs (AMD EPYC).", "r²SCAN relaxation of the defect in the perfect supercell, with a search for lower electronic states, in our DFT code, 7 runs (577 atoms): 333 to 1,174 s each on 32 vCPUs (AMD EPYC).", "HSE06 single point of the defect in the perfect supercell, with a search for lower electronic states, in our DFT code, 2 runs (577 atoms): 44 to 52 s each on one H200.", "HSE06 single point of the host alone in the perfect supercell, with a search for lower electronic states, in our DFT code (576 atoms): 47 s on one H100.", "dielectric-dependent r²SCAN hybrid single point of the defect in the perfect supercell, with a search for lower electronic states, in our DFT code (577 atoms): 55 s on one H200.", "dielectric-dependent r²SCAN hybrid single point of the host alone in the perfect supercell, with a search for lower electronic states, in our DFT code (576 atoms): 56 s on one H200."]}